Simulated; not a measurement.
{"fragment": "SiH3", "formula": "SiH3", "covered_by": "I*, 8 in the cell, or 5.9 a nm²", "face": "Mo₃Si(110)", "about": "Part of a network of reactions for the thermal atomic layer deposition of Mo3Si on itself. The slab was cut from the crystal at rev-vdW-DF2's lattice (a = 4.891 Å), and is 6.7 Å thick, with its lowest 44% of atoms held and Si outermost. In rev-vdW-DF2 it had the lowest surface energy of 15 endings of 5 low-index faces that aren't polar, each in its smallest cell, at chemical potentials midway between those of the film's equilibria with its two neighbouring solids. In rev-vdW-DF2's tests of this slab with Cl, CO and an adatom, a finer k-mesh than the energies' moved an energy of adsorption by up to 0.008 eV (0.5%), a wider cell (where the site was the same) by 0.005 eV (0.3%), and more held layers by 0.05 eV (3.1%), where the percentages are of those energies' mean size.", "method": "Plane-wave PAW DFT in our DFT code. rev-vdW-DF2 made the structures and vibrations, from starts that learned potentials proposed, and r²SCAN+rVV10, optB88-vdW and RPBE are single points on those structures. optB88-vdW is close kin to rev-vdW-DF2, so their agreement shows little. RPBE has no dispersion, so it binds large fragments too weakly, to the slab and to each other. A star marks what is adsorbed. Energies are electronic, with no zero-point energy unless they say so. PET-MAD ran with D3 dispersion. The slab is Mo48Si24, with its lowest 32 atoms held, in a cell of 1.35 nm² by 22.5 Å, with a dipole correction. Its k-mesh is 2×2 shifted for structures and 3×3 shifted for energies, which are extrapolated from a Gaussian smearing of 0.2 eV. Each energy had a search for lower electronic states. rev-vdW-DF2's also tested for a magnet, and the other methods have spin only where it found one. In a bond or a structure the slab's atoms are marked (s) and the layer's (l), and z is from the slab's highest atom under the layer alone. Atoms count as bonded within 1.22 times the sum of their covalent radii plus 0.1 Å, and hollows of different stacking aren't told apart. Wavenumbers are with the slab held still, so by the reduced mass the stretch of a bond to one of its atoms is too low, by up to about half where that atom is much the lighter. The layer is held still too, so the stretch of a heavy atom's bond to one of its light atoms can be several times too low. The layer's copies are spectators, and whatever the equation names is added to them. Every structure has that same count, which stay whole on the slab but are arranged anew, and its energy is taken against the layer alone, as its own search arranged it, which needn't be the lowest way. What is added can squeeze the spectators into the rest of a small cell, which can cost more than on a wide face at this coverage. Only a metal atom that is added, bare or in a complex, may bond to spectators, and not if one of its ligands is their like. Any other bond to one counts as another species, and so as another step. Whether such a layer would form, or last at a process's temperature, isn't tested here.", "the_layer_alone_in_rev-vdW-DF2": {"copies_by_their_bonds": {"I to 1 Mo and 1 Si": 8}}, "known_errors": ["Against 9 binding energies of H, O and small molecules on Ru, Rh and Ir, derived from measurements, the mean absolute error was 0.33 eV (29% of the mean size) in rev-vdW-DF2, 0.49 (43%) in r²SCAN+rVV10, 0.33 (29%) in optB88-vdW and 0.29 (25%) in RPBE. In rev-vdW-DF2, all of them were too strong. RPBE's error is mostly that of NH₃ and two alkanes, which it binds too weakly or not at all. In rev-vdW-DF2, 7 differences between them of over 0.2 eV (0.61 on average) were 25% off, and 100% had the right sign. So rev-vdW-DF2 missed our pass mark (0.2 eV and 25%, with differences under 50% off and 85% right in sign). Trends between faces are barely tested. No measured case had a halogen, a precursor or a large ligand, or was on Mo or a compound.", "That check is of clean faces. Among spectators only two values were checked, water's binding among O on Ru and CO's barrier to burning among O on Rh (with 0.44 of a layer, against the measured 0.5), and the mean absolute error was 0.18 eV (20% of the mean size) in rev-vdW-DF2, 0.33 (37%) in r²SCAN+rVV10, 0.18 (21%) in optB88-vdW and 0.27 (30%) in RPBE. These are too few for a pass.", "A lower arrangement may exist. A fragment that is no step's reactant has seldom had such a start.", "Of 161 random states and tops on covered faces, a search twice as long from another seed found one lower by over 0.1 eV for 29 (18%), by 1.12 eV at most, and only a higher one for 25. It found one for 1 of the 2 that had none.", "In 14 random cases with no spin in the narrower cells, VASP's r²SCAN+rVV10 gave the saddles' heights over their two ends within 0.008 eV of this program's on average (1.0% of their mean size), and 0.04 eV at worst."], "search": "The learned potential PET-MAD relaxed 64 starts, and then 32 changes to the lowest. Some were set aside, as it bonded to a spectator (31 starts); a spectator rose out of contact with the slab (3 starts). Another learned potential relaxed the lowest again. DFT relaxed 5 of the proposed structures.", "reaction": "SiH4(g) → SiH3* + 0.5 H2(g)", "its_energy_eV": {"covered": {"rev-vdW-DF2": 0.26, "r²SCAN+rVV10": 0.24, "optB88-vdW": 0.43, "RPBE": 0.97, "range": "0.73 eV, 154% of their mean size (0.19 eV without RPBE)", "signs": "agree"}, "clean": {"rev-vdW-DF2": -1.18, "r²SCAN+rVV10": -1.31, "optB88-vdW": -0.98, "RPBE": -0.67}}, "rise_from_the_clean_face_eV": {"rev-vdW-DF2": 1.44, "r²SCAN+rVV10": 1.55, "optB88-vdW": 1.41, "RPBE": 1.64, "range": "0.23 eV, 15% of their mean size (0.14 eV without RPBE)", "signs": "agree"}, "in_rev-vdW-DF2": {"bonded": "Si to 2 Mo and 2 Si; H to 1 Mo (×2)", "bonded_on_the_clean_face": "Si to 2 Mo and 2 Si; H to 1 Mo (×2)", "bonds_to_the_slab_Å": {"Si1–Si(s)": [2.37, 2.88], "Si1–Mo(s)": [2.49, 2.54], "H2–Mo(s)": [1.81], "H4–Mo(s)": [1.78]}, "own_bonds_Å": {"Si1–H2": 1.73, "Si1–H3": 1.48, "Si1–H4": 1.81}, "bader_charge_e": -0.24, "bader_charges_e": {"Si1": 1.25, "H2": -0.49, "H3": -0.59, "H4": -0.4}, "work_function_eV": {"the_layer_alone": 4.83, "with_it": 5.01}, "wavenumbers_cm-1": "153 202 346 477 498 575 653 802 1051 1600 1651 2204", "to_the_nearest_spectators_Å": ["H4–I(l) 3.60", "Si1–I(l) 3.63", "Si1–I(l) 3.68"], "structure_Å": "Si1 0.00 0.00 1.44; H2 0.93 -1.44 1.26; H3 0.09 -0.01 2.92; H4 -0.40 1.76 1.32; Mo(s) 0.71 -1.42 -0.53; Mo(s) -0.08 1.64 -0.43; Si(s) -1.77 -0.61 -0.01; Si(s) 2.33 0.85 -0.02; I(l) 1.76 4.33 2.63; I(l) -3.45 0.81 2.26; I(l) 3.60 -0.21 2.16"}, "doubts": ["Some of these results are doubtful; see the notes after them."], "notes_on_the_results": {"doubts": ["In rev-vdW-DF2 1 of 5 starts of SiH3* didn't stay as they were. The lowest of those bonded to a spectator, or changed or pushed off one, 0.17 eV below the given state, which may be short-lived."]}, "run_times": ["a search for a fragment's layers with the learned potential PET-MAD (84 atoms): 1,198 s on 16 vCPUs (AMD EPYC).", "anneals by molecular dynamics, and relaxations with a learned potential, and not DFT (80 atoms): 90 s on one shared H100.", "relaxations with a learned potential, and not DFT, 2 runs (80 to 84 atoms): 1 s each on one shared H100.", "rev-vdW-DF2 relaxation of a slab in our DFT code, 8 runs (80 to 84 atoms): 67 to 259 s each on 16 vCPUs (AMD EPYC, Intel Xeon).", "rev-vdW-DF2 single point on a slab in our DFT code, with a search for lower electronic states, 3 runs (80 to 84 atoms): 39 to 932 s each on 16 vCPUs (AMD EPYC, Intel Xeon).", "a search for a fragment's poses with the learned potential PET-MAD (76 atoms): 140 s on 16 vCPUs (AMD EPYC).", "a search for a fragment's poses among spectators with the learned potential PET-MAD (84 atoms): 237 s on 16 vCPUs (AMD EPYC).", "r²SCAN+rVV10 single point on a slab in our DFT code, with a search for lower electronic states, 2 runs (80 to 84 atoms): 164 to 170 s each on 16 vCPUs (AMD EPYC).", "optB88-vdW single point on a slab in our DFT code, with a search for lower electronic states, 2 runs (80 to 84 atoms): 47 to 84 s each on 16 vCPUs (AMD EPYC).", "RPBE single point on a slab in our DFT code, with a search for lower electronic states, 2 runs (80 to 84 atoms): 51 to 63 s each on 16 vCPUs (AMD EPYC, Intel Xeon).", "rev-vdW-DF2 force constants of an adsorbate by finite differences in our DFT code (84 atoms): 727 s on 16 vCPUs (Intel Xeon)."]}